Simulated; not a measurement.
{"material": "amorphous Nb₀.₉Ga₀.₁O₂.₄ on GaN", "family": "amorphous insulators on GaN and silicon carbide", "design": {"channel": "GaN", "host": "Nb", "guest": "Ga", "share": 0.1, "nitrogen": 0}, "what": "one periodic stack of amorphous Nb₀.₉Ga₀.₁O₂.₄ and GaN(0001), with two interfaces", "formula": "Ga123Nb27H18N120O81", "method": "Quenched from the melt with the learned potential PET-MAD, and partly relaxed in r²SCAN with the channel's inner planes held. The barriers use this stack's line-up, HSE06 edges for the channel, and dielectric-dependent PBE0 edges for the vibrating glass. The channel is two mirrored halves, whose backs are capped with hydrogen and face each other across a gap.", "check_against_measurements": {"summary": "Barriers for holes were compared with 18 photoemission values from three groups, mostly of simple oxides on GaN. A change of insulator within one group's values was 0.63 eV off, against 1.03 eV for predicting no change, but among the metal oxides alone it was hardly better than predicting no change. Barriers for electrons failed the same check (1.6 eV off, no better than no change), and oxynitrides, the interface's own dipole and the other properties are unchecked.", "properties": {"barrier for holes": {"bar": "missed, with an error in a change of 0.63 eV, where 0.5 was allowed and predicting no change gives 1.03", "least_change_taken_as_resolved": "0.65 eV"}}, "failed": {"barrier for electrons": "an error in a change of 1.63 eV, against a bar of 0.50 and 1.60 for predicting no change"}}, "known_limit": "Against 12 measured cases on GaN and SiC, ten of this method's conduction edges were within about 0.8 eV, as often high as low. MgO's was about 3 eV too low, and that of an oxide of Al and Ti 1.5 eV too high. So a change in the barrier for electrons between insulators was no better than predicting none.", "caveats": ["By our own rule, a cell is partly crystallised if its cations' strongest Bragg peak is over half a perfect crystal's. Glassy ones have 0.15 to 0.4 of it, and some lie between.", "The hybrid's gaps of these glasses can miss those of real films by about 2 eV either way. Silica's is 9.9 eV against a measured 8.9 (Afanas'ev and Stesmans, 2000), and MgO's barriers on GaN are 2.3 eV for holes and 0.1 for electrons, against a measured 1.2 and 2.8 (Supardan and colleagues, 2019)."], "quench_ps": 13.8, "partly_crystallised": false, "strongest_bragg_peak_of_the_cations": 0.207, "barriers_ev": {"electrons": 0.937, "holes": 1.317}, "r2scan_gap_at_one_k_point_ev": 2.213, "largest_force_left_ev_angstrom": 0.079, "structure_from_learned_potential": {"lattice_angstrom": [[9.567, 5.524, 0.0], [-9.567, 5.524, 0.0], [0.0, 0.0, 50.348]], "sites_fractional": [["Ga", 0.9984, 0.4968, 0.5567], ["Ga", 0.1656, 0.8346, 0.5592], ["Ga", 0.9993, 0.0015, 0.5543], ["Ga", 0.1647, 0.3348, 0.5571], ["Ga", 0.3405, 0.6674, 0.5562], ["Ga", 0.3328, 0.1667, 0.5574], ["Ga", 0.4975, 0.4974, 0.5591], ["Ga", 0.672, 0.8355, 0.5554], ["Ga", 0.5049, 0.9973, 0.5577], ["Ga", 0.6667, 0.3297, 0.5581], ["Ga", 0.8301, 0.6603, 0.556], ["Ga", 0.8345, 0.1675, 0.5565], ["N", 0.1689, 0.6686, 0.5467], ["N", 0.3347, 0.9987, 0.5462], ["N", 0.1689, 0.1694, 0.5442], ["N", 0.3342, 0.4975, 0.5445], ["N", 0.5039, 0.8344, 0.5429], ["N", 0.5002, 0.3322, 0.5459], ["N", 0.6633, 0.662, 0.5449], ["N", 0.8357, 0.003, 0.5428], ["N", 0.6664, 0.1657, 0.5444], ["N", 0.8319, 0.495, 0.5434], ["N", 0.9986, 0.8308, 0.5449], ["N", 0.9996, 0.3333, 0.5434], ["Ga", 0.1669, 0.6671, 0.5064], ["Ga", 0.3339, 0.9997, 0.5065], ["Ga", 0.1676, 0.168, 0.5055], ["Ga", 0.3338, 0.4994, 0.5059], ["Ga", 0.5008, 0.8341, 0.5051], ["Ga", 0.5006, 0.3336, 0.5064], ["Ga", 0.6655, 0.6654, 0.5059], ["Ga", 0.8333, 0.0008, 0.5048], ["Ga", 0.6667, 0.1667, 0.5059], ["Ga", 0.8328, 0.4984, 0.5054], ["Ga", 1.0, 0.8325, 0.5057], ["Ga", 0.9998, 0.3331, 0.5053], ["N", 0.0, 0.5, 0.493], ["N", 0.1667, 0.8333, 0.493], ["N", 0.0, 0.0, 0.493], ["N", 0.1667, 0.3333, 0.493], ["N", 0.3333, 0.6667, 0.493], ["N", 0.3333, 0.1667, 0.493], ["N", 0.5, 0.5, 0.493], ["N", 0.6667, 0.8333, 0.493], ["N", 0.5, 0.0, 0.493], ["N", 0.6667, 0.3333, 0.493], ["N", 0.8333, 0.6667, 0.493], ["N", 0.8333, 0.1667, 0.493], ["Ga", 0.0, 0.5, 0.4541], ["Ga", 0.1667, 0.8333, 0.4541], ["Ga", 0.0, 0.0, 0.4541], ["Ga", 0.1667, 0.3333, 0.4541], ["Ga", 0.3333, 0.6667, 0.4541], ["Ga", 0.3333, 0.1667, 0.4541], ["Ga", 0.5, 0.5, 0.4541], ["Ga", 0.6667, 0.8333, 0.4541], ["Ga", 0.5, 0.0, 0.4541], ["Ga", 0.6667, 0.3333, 0.4541], ["Ga", 0.8333, 0.6667, 0.4541], ["Ga", 0.8333, 0.1667, 0.4541], ["N", 0.1667, 0.6667, 0.4414], ["N", 0.3333, 1.0, 0.4414], ["N", 0.1667, 0.1667, 0.4414], ["N", 0.3333, 0.5, 0.4414], ["N", 0.5, 0.8333, 0.4414], ["N", 0.5, 0.3333, 0.4414], ["N", 0.6667, 0.6667, 0.4414], ["N", 0.8333, 1.0, 0.4414], ["N", 0.6667, 0.1667, 0.4414], ["N", 0.8333, 0.5, 0.4414], ["N", 0.0, 0.8333, 0.4414], ["N", 1.0, 0.3333, 0.4414], ["Ga", 0.1667, 0.6667, 0.4025], ["Ga", 0.3333, 1.0, 0.4025], ["Ga", 0.1667, 0.1667, 0.4025], ["Ga", 0.3333, 0.5, 0.4025], ["Ga", 0.5, 0.8333, 0.4025], ["Ga", 0.5, 0.3333, 0.4025], ["Ga", 0.6667, 0.6667, 0.4025], ["Ga", 0.8333, 1.0, 0.4025], ["Ga", 0.6667, 0.1667, 0.4025], ["Ga", 0.8333, 0.5, 0.4025], ["Ga", 0.0, 0.8333, 0.4025], ["Ga", 1.0, 0.3333, 0.4025], ["N", 0.0, 0.5, 0.3898], ["N", 0.1667, 0.8333, 0.3898], ["N", 0.0, 0.0, 0.3898], ["N", 0.1667, 0.3333, 0.3898], ["N", 0.3333, 0.6667, 0.3898], ["N", 0.3333, 0.1667, 0.3898], ["N", 0.5, 0.5, 0.3898], ["N", 0.6667, 0.8333, 0.3898], ["N", 0.5, 0.0, 0.3898], ["N", 0.6667, 0.3333, 0.3898], ["N", 0.8333, 0.6667, 0.3898], ["N", 0.8333, 0.1667, 0.3898], ["Ga", 0.0, 0.5, 0.3509], ["Ga", 0.1667, 0.8333, 0.3509], ["Ga", 0.0, 0.0, 0.3509], ["Ga", 0.1667, 0.3333, 0.3509], ["Ga", 0.3333, 0.6667, 0.3509], ["Ga", 0.3333, 0.1667, 0.3509], ["Ga", 0.5, 0.5, 0.3509], ["Ga", 0.6667, 0.8333, 0.3509], ["Ga", 0.5, 0.0, 0.3509], ["Ga", 0.6667, 0.3333, 0.3509], ["Ga", 0.8333, 0.6667, 0.3509], ["Ga", 0.8333, 0.1667, 0.3509], ["N", 0.1667, 0.6667, 0.3382], ["N", 0.3333, 1.0, 0.3382], ["N", 0.1667, 0.1667, 0.3382], ["N", 0.3333, 0.5, 0.3382], ["N", 0.5, 0.8333, 0.3382], ["N", 0.5, 0.3333, 0.3382], ["N", 0.6667, 0.6667, 0.3382], ["N", 0.8333, 1.0, 0.3382], ["N", 0.6667, 0.1667, 0.3382], ["N", 0.8333, 0.5, 0.3382], ["N", 0.0, 0.8333, 0.3382], ["N", 1.0, 0.3333, 0.3382], ["H", 0.3333, 1.0, 0.318], ["H", 0.1667, 0.1667, 0.318], ["H", 0.3333, 0.5, 0.318], ["H", 0.5, 0.8333, 0.318], ["H", 0.6667, 0.6667, 0.318], ["H", 0.6667, 0.1667, 0.318], ["H", 0.8333, 0.5, 0.318], ["H", 0.0, 0.8333, 0.318], ["H", 1.0, 0.3333, 0.318], ["Ga", 0.0022, 0.5045, 0.999], ["Ga", 0.1706, 0.8393, 0.9978], ["Ga", 0.0021, 0.0067, 0.9996], ["Ga", 0.1682, 0.338, 0.0002], ["Ga", 0.3354, 0.6674, 0.0005], ["Ga", 0.3379, 0.173, 1.0], ["Ga", 0.5027, 0.5049, 0.9995], ["Ga", 0.6682, 0.8383, 0.0021], ["Ga", 0.5023, 0.0082, 0.9994], ["Ga", 0.6699, 0.3394, 0.9983], ["Ga", 0.8312, 0.6703, 0.0001], ["Ga", 0.8321, 0.1714, 0.0034], ["N", 0.1683, 0.6714, 0.0117], ["N", 0.3336, 0.0037, 0.0125], ["N", 0.1702, 0.1717, 0.0124], ["N", 0.3354, 0.5009, 0.0131], ["N", 0.4992, 0.8387, 0.0121], ["N", 0.5055, 0.3404, 0.0124], ["N", 0.6669, 0.6703, 0.0139], ["N", 0.8358, 0.0047, 0.0137], ["N", 0.6668, 0.1736, 0.0134], ["N", 0.8363, 0.5047, 0.012], ["N", 0.0018, 0.8382, 0.011], ["N", 0.0023, 0.3399, 0.0133], ["Ga", 0.1665, 0.6674, 0.0509], ["Ga", 0.3331, 0.0002, 0.0511], ["Ga", 0.1676, 0.1675, 0.0513], ["Ga", 0.334, 0.4998, 0.0516], ["Ga", 0.4996, 0.8343, 0.0513], ["Ga", 0.5014, 0.3346, 0.0511], ["Ga", 0.6665, 0.6663, 0.0519], ["Ga", 0.8342, 0.0003, 0.0521], ["Ga", 0.6659, 0.1679, 0.0518], ["Ga", 0.8335, 0.5, 0.051], ["Ga", 0.0006, 0.834, 0.0507], ["Ga", 0.0011, 0.3352, 0.0518], ["N", 0.0, 0.5, 0.0643], ["N", 0.1667, 0.8333, 0.0643], ["N", 0.0, 0.0, 0.0643], ["N", 0.1667, 0.3333, 0.0643], ["N", 0.3333, 0.6667, 0.0643], ["N", 0.3333, 0.1667, 0.0643], ["N", 0.5, 0.5, 0.0643], ["N", 0.6667, 0.8333, 0.0643], ["N", 0.5, 0.0, 0.0643], ["N", 0.6667, 0.3333, 0.0643], ["N", 0.8333, 0.6667, 0.0643], ["N", 0.8333, 0.1667, 0.0643], ["Ga", 0.0, 0.5, 0.1032], ["Ga", 0.1667, 0.8333, 0.1032], ["Ga", 0.0, 0.0, 0.1032], ["Ga", 0.1667, 0.3333, 0.1032], ["Ga", 0.3333, 0.6667, 0.1032], ["Ga", 0.3333, 0.1667, 0.1032], ["Ga", 0.5, 0.5, 0.1032], ["Ga", 0.6667, 0.8333, 0.1032], ["Ga", 0.5, 0.0, 0.1032], ["Ga", 0.6667, 0.3333, 0.1032], ["Ga", 0.8333, 0.6667, 0.1032], ["Ga", 0.8333, 0.1667, 0.1032], ["N", 0.1667, 0.6667, 0.1159], ["N", 0.3333, 1.0, 0.1159], ["N", 0.1667, 0.1667, 0.1159], ["N", 0.3333, 0.5, 0.1159], ["N", 0.5, 0.8333, 0.1159], ["N", 0.5, 0.3333, 0.1159], ["N", 0.6667, 0.6667, 0.1159], ["N", 0.8333, 1.0, 0.1159], ["N", 0.6667, 0.1667, 0.1159], ["N", 0.8333, 0.5, 0.1159], ["N", 0.0, 0.8333, 0.1159], ["N", 1.0, 0.3333, 0.1159], ["Ga", 0.1667, 0.6667, 0.1548], ["Ga", 0.3333, 1.0, 0.1548], ["Ga", 0.1667, 0.1667, 0.1548], ["Ga", 0.3333, 0.5, 0.1548], ["Ga", 0.5, 0.8333, 0.1548], ["Ga", 0.5, 0.3333, 0.1548], ["Ga", 0.6667, 0.6667, 0.1548], ["Ga", 0.8333, 1.0, 0.1548], ["Ga", 0.6667, 0.1667, 0.1548], ["Ga", 0.8333, 0.5, 0.1548], ["Ga", 0.0, 0.8333, 0.1548], ["Ga", 1.0, 0.3333, 0.1548], ["N", 0.0, 0.5, 0.1675], ["N", 0.1667, 0.8333, 0.1675], ["N", 0.0, 0.0, 0.1675], ["N", 0.1667, 0.3333, 0.1675], ["N", 0.3333, 0.6667, 0.1675], ["N", 0.3333, 0.1667, 0.1675], ["N", 0.5, 0.5, 0.1675], ["N", 0.6667, 0.8333, 0.1675], ["N", 0.5, 0.0, 0.1675], ["N", 0.6667, 0.3333, 0.1675], ["N", 0.8333, 0.6667, 0.1675], ["N", 0.8333, 0.1667, 0.1675], ["Ga", 0.0, 0.5, 0.2063], ["Ga", 0.1667, 0.8333, 0.2063], ["Ga", 0.0, 0.0, 0.2063], ["Ga", 0.1667, 0.3333, 0.2063], ["Ga", 0.3333, 0.6667, 0.2063], ["Ga", 0.3333, 0.1667, 0.2063], ["Ga", 0.5, 0.5, 0.2063], ["Ga", 0.6667, 0.8333, 0.2063], ["Ga", 0.5, 0.0, 0.2063], ["Ga", 0.6667, 0.3333, 0.2063], ["Ga", 0.8333, 0.6667, 0.2063], ["Ga", 0.8333, 0.1667, 0.2063], ["N", 0.1667, 0.6667, 0.2191], ["N", 0.3333, 1.0, 0.2191], ["N", 0.1667, 0.1667, 0.2191], ["N", 0.3333, 0.5, 0.2191], ["N", 0.5, 0.8333, 0.2191], ["N", 0.5, 0.3333, 0.2191], ["N", 0.6667, 0.6667, 0.2191], ["N", 0.8333, 1.0, 0.2191], ["N", 0.6667, 0.1667, 0.2191], ["N", 0.8333, 0.5, 0.2191], ["N", 0.0, 0.8333, 0.2191], ["N", 1.0, 0.3333, 0.2191], ["H", 0.3333, 1.0, 0.2393], ["H", 0.1667, 0.1667, 0.2393], ["H", 0.3333, 0.5, 0.2393], ["H", 0.5, 0.8333, 0.2393], ["H", 0.6667, 0.6667, 0.2393], ["H", 0.6667, 0.1667, 0.2393], ["H", 0.8333, 0.5, 0.2393], ["H", 0.0, 0.8333, 0.2393], ["H", 1.0, 0.3333, 0.2393], ["O", 0.2538, 0.8322, 0.886], ["O", 0.8489, 0.0771, 0.9158], ["O", 0.1988, 0.674, 0.9243], ["O", 0.1452, 0.3594, 0.5924], ["Nb", 0.1911, 0.5175, 0.939], ["O", 0.8971, 0.2853, 0.8731], ["Nb", 0.159, 0.8598, 0.8594], ["Nb", 0.5039, 0.4922, 0.6326], ["O", 0.9796, 0.6232, 0.636], ["O", 0.8156, 0.6045, 0.5909], ["O", 0.9149, 0.4673, 0.8304], ["Nb", 0.1473, 0.0142, 0.6127], ["O", 0.4147, 0.8055, 0.6396], ["O", 0.4108, 0.6937, 0.5901], ["O", 0.6426, 0.9647, 0.8747], ["O", 0.5714, 0.7974, 0.7365], ["Nb", 0.7507, 0.1296, 0.8933], ["O", 0.5343, 0.5696, 0.8727], ["O", 0.1856, 0.7471, 0.8339], ["Nb", 0.826, 0.481, 0.6144], ["O", 0.1134, 0.2013, 0.8766], ["Nb", 0.3459, 0.1832, 0.6741], ["O", 0.4048, 0.0715, 0.6891], ["O", 0.0298, 0.3364, 0.9206], ["O", 0.0109, 0.0538, 0.9637], ["O", 0.8287, 0.3172, 0.6324], ["Nb", 0.183, 0.8401, 0.9241], ["O", 0.3025, 0.0414, 0.8488], ["O", 0.4815, 0.4678, 0.5965], ["O", 0.698, 0.9926, 0.6316], ["Nb", 0.6595, 0.6893, 0.9443], ["O", 0.1374, 0.3408, 0.9636], ["O", 0.1263, 0.4693, 0.6449], ["O", 0.9053, 0.8839, 0.6346], ["Nb", 0.0624, 0.6954, 0.6684], ["O", 0.559, 0.7328, 0.9151], ["O", 0.0821, 0.5682, 0.6874], ["O", 0.5286, 0.0905, 0.6428], ["O", 0.8003, 0.6485, 0.9637], ["Ga", 0.6745, 0.1461, 0.6164], ["O", 0.9708, 0.4724, 0.5933], ["O", 0.3763, 0.2014, 0.9644], ["O", 0.6781, 0.8318, 0.966], ["O", 0.4743, 0.3238, 0.6518], ["O", 0.3507, 0.7172, 0.6881], ["Nb", 0.5839, 0.7591, 0.8791], ["Nb", 0.8886, 0.7802, 0.8995], ["O", 0.8415, 0.1666, 0.5931], ["Nb", 0.9655, 0.173, 0.9464], ["O", 0.6915, 0.4022, 0.8662], ["Nb", 0.298, 0.4103, 0.7962], ["Nb", 0.0174, 0.3337, 0.6195], ["O", 0.6879, 0.3563, 0.9605], ["O", 0.9808, 0.7035, 0.9253], ["O", 0.2296, 0.8518, 0.6623], ["O", 0.1513, 0.867, 0.5964], ["Nb", 0.4462, 0.9459, 0.6665], ["O", 0.9534, 0.6802, 0.8683], ["Nb", 0.8955, 0.4828, 0.8637], ["Ga", 0.8544, 0.0122, 0.6133], ["O", 0.9978, 0.5087, 0.9607], ["Nb", 0.5407, 0.8226, 0.6136], ["O", 0.1573, 0.3853, 0.7018], ["Nb", 0.1187, 0.3708, 0.8831], ["Nb", 0.4875, 0.1697, 0.941], ["O", 0.2713, 0.4835, 0.9077], ["Nb", 0.7889, 0.7391, 0.6564], ["O", 0.7212, 0.5916, 0.9133], ["O", 0.9227, 0.7353, 0.6803], ["O", 0.3877, 0.2871, 0.8654], ["O", 0.521, 0.5392, 0.963], ["O", 0.1856, 0.8532, 0.9613], ["O", 0.6041, 0.697, 0.6344], ["O", 0.7099, 0.5465, 0.6415], ["O", 0.3174, 0.6226, 0.9649], ["O", 0.2761, 0.3807, 0.7587], ["O", 0.5098, 0.3256, 0.9163], ["Nb", 0.2502, 0.6166, 0.8413], ["O", 0.6338, 0.1612, 0.9126], ["O", 0.54, 0.9874, 0.5934], ["O", 0.5788, 0.9422, 0.688], ["O", 0.2014, 0.0769, 0.649], ["O", 0.2537, 0.5557, 0.8063], ["O", 0.3569, 0.486, 0.6512], ["O", 0.5204, 0.0566, 0.9643], ["O", 0.4283, 0.7262, 0.8539], ["Nb", 0.2063, 0.1491, 0.8485], ["O", 0.7014, 0.7731, 0.6842], ["O", 0.997, 0.1712, 0.6328], ["O", 0.2119, 0.2294, 0.815], ["O", 0.3423, 0.0284, 0.9219], ["O", 0.1037, 0.5381, 0.8708], ["O", 0.8353, 0.1791, 0.9665], ["O", 0.0871, 0.9138, 0.8978], ["O", 0.4227, 0.5494, 0.704], ["O", 0.3069, 0.2528, 0.7036], ["O", 0.4713, 0.4837, 0.8019], ["Ga", 0.2988, 0.3907, 0.7234], ["O", 0.8537, 0.44, 0.91], ["O", 0.0562, 0.9673, 0.848], ["Nb", 0.5384, 0.757, 0.7038], ["Nb", 0.8441, 0.5118, 0.9407], ["O", 0.7118, 0.8575, 0.5911], ["O", 0.8428, 0.8502, 0.9271], ["O", 0.0072, 0.0215, 0.5914], ["O", 0.2945, 0.15, 0.5944], ["Nb", 0.5466, 0.4104, 0.8836], ["Nb", 0.2393, 0.5248, 0.6776], ["O", 0.6712, 0.3118, 0.5953], ["O", 0.7711, 0.8079, 0.8738], ["O", 0.2333, 0.4346, 0.8514]]}, "structure_after_r2scan": {"lattice_angstrom": [[9.567, 5.524, 0.0], [-9.567, 5.524, 0.0], [0.0, 0.0, 50.348]], "sites_fractional": [["Ga", 0.9969, 0.4968, 0.5572], ["Ga", 0.1647, 0.8352, 0.5592], ["Ga", 0.9981, 0.0021, 0.5547], ["Ga", 0.1635, 0.3356, 0.5576], ["Ga", 0.3389, 0.668, 0.5566], ["Ga", 0.3315, 0.167, 0.5574], ["Ga", 0.4965, 0.4977, 0.5592], ["Ga", 0.671, 0.8357, 0.5559], ["Ga", 0.5035, 0.9977, 0.5579], ["Ga", 0.6651, 0.3299, 0.5582], ["Ga", 0.8296, 0.6608, 0.5562], ["Ga", 0.8331, 0.1679, 0.5568], ["N", 0.1674, 0.6686, 0.5468], ["N", 0.3338, 0.9992, 0.5461], ["N", 0.1675, 0.17, 0.5443], ["N", 0.3332, 0.4984, 0.5448], ["N", 0.5033, 0.8348, 0.5433], ["N", 0.4991, 0.3327, 0.5458], ["N", 0.6629, 0.6627, 0.5451], ["N", 0.8345, 0.0032, 0.5431], ["N", 0.6653, 0.166, 0.5445], ["N", 0.8309, 0.4951, 0.5437], ["N", 0.9978, 0.8316, 0.545], ["N", 0.9985, 0.3338, 0.5437], ["Ga", 0.1667, 0.667, 0.5065], ["Ga", 0.3338, 0.9998, 0.5065], ["Ga", 0.1673, 0.1682, 0.5056], ["Ga", 0.3336, 0.4995, 0.506], ["Ga", 0.5007, 0.8342, 0.5053], ["Ga", 0.5004, 0.3337, 0.5064], ["Ga", 0.6655, 0.6656, 0.506], ["Ga", 0.8332, 0.0009, 0.505], ["Ga", 0.6665, 0.1667, 0.5059], ["Ga", 0.8328, 0.4985, 0.5055], ["Ga", 0.9998, 0.8327, 0.5058], ["Ga", 0.9997, 0.3332, 0.5055], ["N", 0.0, 0.5, 0.493], ["N", 0.1667, 0.8333, 0.493], ["N", 0.0, 0.0, 0.493], ["N", 0.1667, 0.3333, 0.493], ["N", 0.3333, 0.6667, 0.493], ["N", 0.3333, 0.1667, 0.493], ["N", 0.5, 0.5, 0.493], ["N", 0.6667, 0.8333, 0.493], ["N", 0.5, 0.0, 0.493], ["N", 0.6667, 0.3333, 0.493], ["N", 0.8333, 0.6667, 0.493], ["N", 0.8333, 0.1667, 0.493], ["Ga", 0.0, 0.5, 0.4541], ["Ga", 0.1667, 0.8333, 0.4541], ["Ga", 0.0, 0.0, 0.4541], ["Ga", 0.1667, 0.3333, 0.4541], ["Ga", 0.3333, 0.6667, 0.4541], ["Ga", 0.3333, 0.1667, 0.4541], ["Ga", 0.5, 0.5, 0.4541], ["Ga", 0.6667, 0.8333, 0.4541], ["Ga", 0.5, 0.0, 0.4541], ["Ga", 0.6667, 0.3333, 0.4541], ["Ga", 0.8333, 0.6667, 0.4541], ["Ga", 0.8333, 0.1667, 0.4541], ["N", 0.1667, 0.6667, 0.4414], ["N", 0.3333, 1.0, 0.4414], ["N", 0.1667, 0.1667, 0.4414], ["N", 0.3333, 0.5, 0.4414], ["N", 0.5, 0.8333, 0.4414], ["N", 0.5, 0.3333, 0.4414], ["N", 0.6667, 0.6667, 0.4414], ["N", 0.8333, 1.0, 0.4414], ["N", 0.6667, 0.1667, 0.4414], ["N", 0.8333, 0.5, 0.4414], ["N", 0.0, 0.8333, 0.4414], ["N", 1.0, 0.3333, 0.4414], ["Ga", 0.1667, 0.6667, 0.4025], ["Ga", 0.3333, 1.0, 0.4025], ["Ga", 0.1667, 0.1667, 0.4025], ["Ga", 0.3333, 0.5, 0.4025], ["Ga", 0.5, 0.8333, 0.4025], ["Ga", 0.5, 0.3333, 0.4025], ["Ga", 0.6667, 0.6667, 0.4025], ["Ga", 0.8333, 1.0, 0.4025], ["Ga", 0.6667, 0.1667, 0.4025], ["Ga", 0.8333, 0.5, 0.4025], ["Ga", 0.0, 0.8333, 0.4025], ["Ga", 1.0, 0.3333, 0.4025], ["N", 0.0, 0.5, 0.3898], ["N", 0.1667, 0.8333, 0.3898], ["N", 0.0, 0.0, 0.3898], ["N", 0.1667, 0.3333, 0.3898], ["N", 0.3333, 0.6667, 0.3898], ["N", 0.3333, 0.1667, 0.3898], ["N", 0.5, 0.5, 0.3898], ["N", 0.6667, 0.8333, 0.3898], ["N", 0.5, 0.0, 0.3898], ["N", 0.6667, 0.3333, 0.3898], ["N", 0.8333, 0.6667, 0.3898], ["N", 0.8333, 0.1667, 0.3898], ["Ga", 0.0, 0.5, 0.3509], ["Ga", 0.1667, 0.8333, 0.3509], ["Ga", 0.0, 0.0, 0.3509], ["Ga", 0.1667, 0.3333, 0.3509], ["Ga", 0.3333, 0.6667, 0.3509], ["Ga", 0.3333, 0.1667, 0.3509], ["Ga", 0.5, 0.5, 0.3509], ["Ga", 0.6667, 0.8333, 0.3509], ["Ga", 0.5, 0.0, 0.3509], ["Ga", 0.6667, 0.3333, 0.3509], ["Ga", 0.8333, 0.6667, 0.3509], ["Ga", 0.8333, 0.1667, 0.3509], ["N", 0.1667, 0.6667, 0.3382], ["N", 0.3333, 1.0, 0.3382], ["N", 0.1667, 0.1667, 0.3382], ["N", 0.3333, 0.5, 0.3382], ["N", 0.5, 0.8333, 0.3382], ["N", 0.5, 0.3333, 0.3382], ["N", 0.6667, 0.6667, 0.3382], ["N", 0.8333, 1.0, 0.3382], ["N", 0.6667, 0.1667, 0.3382], ["N", 0.8333, 0.5, 0.3382], ["N", 0.0, 0.8333, 0.3382], ["N", 1.0, 0.3333, 0.3382], ["H", 0.3333, 1.0, 0.318], ["H", 0.1667, 0.1667, 0.318], ["H", 0.3333, 0.5, 0.318], ["H", 0.5, 0.8333, 0.318], ["H", 0.6667, 0.6667, 0.318], ["H", 0.6667, 0.1667, 0.318], ["H", 0.8333, 0.5, 0.318], ["H", 0.0, 0.8333, 0.318], ["H", 1.0, 0.3333, 0.318], ["Ga", 0.0003, 0.4998, 0.9987], ["Ga", 0.1691, 0.8343, 0.9977], ["Ga", 0.0009, 0.0022, 0.9999], ["Ga", 0.1662, 0.3332, 0.0004], ["Ga", 0.3327, 0.662, 0.0002], ["Ga", 0.3367, 0.1684, 0.0001], ["Ga", 0.501, 0.5007, 0.9998], ["Ga", 0.6675, 0.8336, 0.0017], ["Ga", 0.5007, 0.0026, 0.9997], ["Ga", 0.6679, 0.3344, 0.9984], ["Ga", 0.8301, 0.6652, 0.0001], ["Ga", 0.8312, 0.1674, 0.0035], ["N", 0.1666, 0.6668, 0.0117], ["N", 0.3321, 0.999, 0.0125], ["N", 0.1692, 0.1678, 0.0125], ["N", 0.3338, 0.4966, 0.0132], ["N", 0.4981, 0.8332, 0.0119], ["N", 0.5042, 0.3362, 0.0124], ["N", 0.6662, 0.6662, 0.0138], ["N", 0.8343, 0.0004, 0.0137], ["N", 0.6653, 0.1692, 0.0134], ["N", 0.8348, 0.4998, 0.0121], ["N", 0.0006, 0.8337, 0.0111], ["N", 0.0009, 0.336, 0.0133], ["Ga", 0.1663, 0.6668, 0.0508], ["Ga", 0.3328, 0.9995, 0.0511], ["Ga", 0.1674, 0.1671, 0.0513], ["Ga", 0.3337, 0.4993, 0.0516], ["Ga", 0.4994, 0.8335, 0.0512], ["Ga", 0.5012, 0.3342, 0.0511], ["Ga", 0.6665, 0.666, 0.0519], ["Ga", 0.8338, 0.9997, 0.0521], ["Ga", 0.6657, 0.1675, 0.0518], ["Ga", 0.8334, 0.4994, 0.051], ["Ga", 0.0004, 0.8333, 0.0507], ["Ga", 0.0009, 0.3349, 0.0518], ["N", 0.0, 0.5, 0.0643], ["N", 0.1667, 0.8333, 0.0643], ["N", 0.0, 0.0, 0.0643], ["N", 0.1667, 0.3333, 0.0643], ["N", 0.3333, 0.6667, 0.0643], ["N", 0.3333, 0.1667, 0.0643], ["N", 0.5, 0.5, 0.0643], ["N", 0.6667, 0.8333, 0.0643], ["N", 0.5, 0.0, 0.0643], ["N", 0.6667, 0.3333, 0.0643], ["N", 0.8333, 0.6667, 0.0643], ["N", 0.8333, 0.1667, 0.0643], ["Ga", 0.0, 0.5, 0.1032], ["Ga", 0.1667, 0.8333, 0.1032], ["Ga", 0.0, 0.0, 0.1032], ["Ga", 0.1667, 0.3333, 0.1032], ["Ga", 0.3333, 0.6667, 0.1032], ["Ga", 0.3333, 0.1667, 0.1032], ["Ga", 0.5, 0.5, 0.1032], ["Ga", 0.6667, 0.8333, 0.1032], ["Ga", 0.5, 0.0, 0.1032], ["Ga", 0.6667, 0.3333, 0.1032], ["Ga", 0.8333, 0.6667, 0.1032], ["Ga", 0.8333, 0.1667, 0.1032], ["N", 0.1667, 0.6667, 0.1159], ["N", 0.3333, 1.0, 0.1159], ["N", 0.1667, 0.1667, 0.1159], ["N", 0.3333, 0.5, 0.1159], ["N", 0.5, 0.8333, 0.1159], ["N", 0.5, 0.3333, 0.1159], ["N", 0.6667, 0.6667, 0.1159], ["N", 0.8333, 1.0, 0.1159], ["N", 0.6667, 0.1667, 0.1159], ["N", 0.8333, 0.5, 0.1159], ["N", 0.0, 0.8333, 0.1159], ["N", 1.0, 0.3333, 0.1159], ["Ga", 0.1667, 0.6667, 0.1548], ["Ga", 0.3333, 1.0, 0.1548], ["Ga", 0.1667, 0.1667, 0.1548], ["Ga", 0.3333, 0.5, 0.1548], ["Ga", 0.5, 0.8333, 0.1548], ["Ga", 0.5, 0.3333, 0.1548], ["Ga", 0.6667, 0.6667, 0.1548], ["Ga", 0.8333, 1.0, 0.1548], ["Ga", 0.6667, 0.1667, 0.1548], ["Ga", 0.8333, 0.5, 0.1548], ["Ga", 0.0, 0.8333, 0.1548], ["Ga", 1.0, 0.3333, 0.1548], ["N", 0.0, 0.5, 0.1675], ["N", 0.1667, 0.8333, 0.1675], ["N", 0.0, 0.0, 0.1675], ["N", 0.1667, 0.3333, 0.1675], ["N", 0.3333, 0.6667, 0.1675], ["N", 0.3333, 0.1667, 0.1675], ["N", 0.5, 0.5, 0.1675], ["N", 0.6667, 0.8333, 0.1675], ["N", 0.5, 0.0, 0.1675], ["N", 0.6667, 0.3333, 0.1675], ["N", 0.8333, 0.6667, 0.1675], ["N", 0.8333, 0.1667, 0.1675], ["Ga", 0.0, 0.5, 0.2063], ["Ga", 0.1667, 0.8333, 0.2063], ["Ga", 0.0, 0.0, 0.2063], ["Ga", 0.1667, 0.3333, 0.2063], ["Ga", 0.3333, 0.6667, 0.2063], ["Ga", 0.3333, 0.1667, 0.2063], ["Ga", 0.5, 0.5, 0.2063], ["Ga", 0.6667, 0.8333, 0.2063], ["Ga", 0.5, 0.0, 0.2063], ["Ga", 0.6667, 0.3333, 0.2063], ["Ga", 0.8333, 0.6667, 0.2063], ["Ga", 0.8333, 0.1667, 0.2063], ["N", 0.1667, 0.6667, 0.2191], ["N", 0.3333, 1.0, 0.2191], ["N", 0.1667, 0.1667, 0.2191], ["N", 0.3333, 0.5, 0.2191], ["N", 0.5, 0.8333, 0.2191], ["N", 0.5, 0.3333, 0.2191], ["N", 0.6667, 0.6667, 0.2191], ["N", 0.8333, 1.0, 0.2191], ["N", 0.6667, 0.1667, 0.2191], ["N", 0.8333, 0.5, 0.2191], ["N", 0.0, 0.8333, 0.2191], ["N", 1.0, 0.3333, 0.2191], ["H", 0.3333, 1.0, 0.2393], ["H", 0.1667, 0.1667, 0.2393], ["H", 0.3333, 0.5, 0.2393], ["H", 0.5, 0.8333, 0.2393], ["H", 0.6667, 0.6667, 0.2393], ["H", 0.6667, 0.1667, 0.2393], ["H", 0.8333, 0.5, 0.2393], ["H", 0.0, 0.8333, 0.2393], ["H", 1.0, 0.3333, 0.2393], ["O", 0.2483, 0.8108, 0.8857], ["O", 0.8392, 0.0604, 0.9163], ["O", 0.1925, 0.6551, 0.9242], ["O", 0.1427, 0.3593, 0.593], ["Nb", 0.1854, 0.4996, 0.939], ["O", 0.8871, 0.2613, 0.8734], ["Nb", 0.1507, 0.8338, 0.8591], ["Nb", 0.4991, 0.4929, 0.6326], ["O", 0.9754, 0.6183, 0.6364], ["O", 0.8151, 0.6083, 0.5912], ["O", 0.9062, 0.4424, 0.83], ["Nb", 0.1463, 0.0145, 0.6122], ["O", 0.411, 0.8066, 0.6403], ["O", 0.4025, 0.6952, 0.5909], ["O", 0.6296, 0.9373, 0.8754], ["O", 0.5608, 0.7958, 0.7379], ["Nb", 0.7382, 0.1051, 0.893], ["O", 0.5215, 0.5402, 0.8741], ["O", 0.1743, 0.718, 0.8339], ["Nb", 0.8205, 0.4826, 0.6148], ["O", 0.1029, 0.1777, 0.8766], ["Nb", 0.3436, 0.1827, 0.6732], ["O", 0.3989, 0.0713, 0.6897], ["O", 0.022, 0.321, 0.9207], ["O", 0.0061, 0.0407, 0.9639], ["O", 0.8227, 0.3186, 0.6326], ["Nb", 0.1775, 0.8217, 0.9239], ["O", 0.2895, 0.0143, 0.8476], ["O", 0.4804, 0.4717, 0.5965], ["O", 0.6921, 0.994, 0.6319], ["Nb", 0.6572, 0.6743, 0.9442], ["O", 0.1318, 0.3266, 0.9638], ["O", 0.1213, 0.4693, 0.6457], ["O", 0.8976, 0.8878, 0.6355], ["Nb", 0.0575, 0.6944, 0.6687], ["O", 0.5544, 0.713, 0.9149], ["O", 0.0794, 0.571, 0.6886], ["O", 0.524, 0.0924, 0.6436], ["O", 0.7978, 0.6364, 0.9639], ["Ga", 0.6692, 0.1475, 0.6166], ["O", 0.9674, 0.4726, 0.5937], ["O", 0.3728, 0.1855, 0.9645], ["O", 0.6777, 0.818, 0.9657], ["O", 0.4736, 0.3255, 0.6514], ["O", 0.3472, 0.7163, 0.6887], ["Nb", 0.5737, 0.7333, 0.8788], ["Nb", 0.8816, 0.7567, 0.8989], ["O", 0.8368, 0.1675, 0.5934], ["Nb", 0.9598, 0.1583, 0.9463], ["O", 0.6818, 0.3748, 0.8663], ["Nb", 0.2883, 0.3809, 0.7959], ["Nb", 0.0141, 0.3376, 0.6196], ["O", 0.6822, 0.3415, 0.9608], ["O", 0.9768, 0.6853, 0.9252], ["O", 0.2254, 0.8507, 0.6634], ["O", 0.1493, 0.8663, 0.5962], ["Nb", 0.4428, 0.9469, 0.6672], ["O", 0.9448, 0.6552, 0.8683], ["Nb", 0.8856, 0.4578, 0.8633], ["Ga", 0.8505, 0.014, 0.6138], ["O", 0.9912, 0.4949, 0.9609], ["Nb", 0.5353, 0.8229, 0.6141], ["O", 0.152, 0.3826, 0.7023], ["Nb", 0.108, 0.3474, 0.8833], ["Nb", 0.4814, 0.1512, 0.941], ["O", 0.2626, 0.4602, 0.9075], ["Nb", 0.7823, 0.7416, 0.6571], ["O", 0.7197, 0.5728, 0.9144], ["O", 0.9168, 0.7333, 0.6801], ["O", 0.3726, 0.2543, 0.8656], ["O", 0.5176, 0.5274, 0.9633], ["O", 0.1792, 0.8377, 0.9612], ["O", 0.5975, 0.6981, 0.6352], ["O", 0.7062, 0.5499, 0.6417], ["O", 0.3089, 0.6075, 0.9651], ["O", 0.2718, 0.3603, 0.7584], ["O", 0.5034, 0.3077, 0.9164], ["Nb", 0.2406, 0.5882, 0.8401], ["O", 0.6257, 0.1418, 0.9127], ["O", 0.5343, 0.9895, 0.5939], ["O", 0.5728, 0.9425, 0.6894], ["O", 0.1972, 0.0747, 0.6485], ["O", 0.2484, 0.5292, 0.8052], ["O", 0.3534, 0.4858, 0.652], ["O", 0.5158, 0.0393, 0.9642], ["O", 0.4171, 0.6964, 0.8535], ["Nb", 0.1906, 0.1203, 0.8481], ["O", 0.6967, 0.7736, 0.6854], ["O", 0.9882, 0.1742, 0.6334], ["O", 0.196, 0.1994, 0.8147], ["O", 0.3361, 0.0107, 0.9218], ["O", 0.0946, 0.5131, 0.8707], ["O", 0.8323, 0.1673, 0.9667], ["O", 0.0817, 0.8909, 0.8972], ["O", 0.4166, 0.5492, 0.7055], ["O", 0.3031, 0.252, 0.7022], ["O", 0.4606, 0.4488, 0.8028], ["Ga", 0.2936, 0.385, 0.7233], ["O", 0.8478, 0.4206, 0.9099], ["O", 0.0423, 0.9384, 0.8484], ["Nb", 0.5332, 0.7568, 0.705], ["Nb", 0.8358, 0.494, 0.9402], ["O", 0.7068, 0.8587, 0.5917], ["O", 0.8407, 0.8342, 0.926], ["O", 0.0036, 0.0214, 0.5918], ["O", 0.2935, 0.1512, 0.5943], ["Nb", 0.5325, 0.3801, 0.8828], ["Nb", 0.2341, 0.5242, 0.6785], ["O", 0.6664, 0.3135, 0.5955], ["O", 0.7592, 0.78, 0.8734], ["O", 0.2204, 0.4082, 0.8508]]}, "definitions": "The barrier for holes is the channel's valence edge less the insulator's, and that for electrons is the insulator's conduction edge less the channel's. By our own rule, the glass's valence edge passes over one filled level for every 20 anions, which in oxides usually puts it 0.2 to 0.7 eV under the highest, and with nitrogen can put it further. Its conduction edge passes over up to as many empty levels that are spread over fewer than ten atoms.", "run_times": ["r²SCAN and HSE06 on the channel's crystal (4 atoms): 11 s on 16 vCPUs (Intel Xeon).", "melt, quench and vibrations of the glass with PET-MAD, 6 runs (102 atoms): 2,081 to 2,597 s each on 4 vCPUs (AMD EPYC).", "r²SCAN relaxation of the glass in the DFT code, 6 runs (102 atoms): 242 to 1,016 s each on 16 vCPUs (AMD EPYC, Intel Xeon).", "levels of the glass in the DFT code, once with HSE06 and twice with dielectric-dependent PBE0, 6 runs (102 atoms): 358 to 429 s each on 16 vCPUs (AMD EPYC).", "melt and quench of the insulator on the channel with PET-MAD, 10 runs (279 atoms): 585 to 1,452 s each on 16 vCPUs (AMD EPYC, Intel Xeon).", "r²SCAN relaxation of the stack in the DFT code, 10 runs (369 atoms): 603 to 1,442 s each on 16 vCPUs (Intel Xeon)."]}